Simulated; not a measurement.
{"formula": "C9H24CoNP2S", "space_group": "P-1", "property": "band gap", "method": {"name": "HSE06, without phonons or spin–orbit coupling, but for the values that name the coupling", "program": "dft", "known_error": "In our tests on crystals of molecules or rare-gas atoms, HSE06's gap was 2 to 4.6 eV narrower than our G₀W₀'s and 3.8 narrower than one measured band gap, though 0.3 above one edge of absorption."}, "notes": ["If this gap lies between the filled and the empty d levels of Co, HSE06 may overstate it, since in pyrite it sets such levels over 1 eV farther apart than GW does (Zhang and Jiang, 2021, Front. Chem. 9, 747972).", "Coordinates of k are in the reciprocal axes of the conventional cell."], "structure": {"cell": {"a": 8.132, "b": 8.436, "c": 11.076, "alpha": 102.88, "beta": 101.53, "gamma": 105.92}, "sites": [["N", "2i", 0.1861, 0.4753, 0.0423], ["H", "2i", 0.0627, 0.9384, 0.8355], ["H", "2i", 0.0719, 0.4878, 0.6133], ["H", "2i", 0.1044, 0.1456, 0.0924], ["H", "2i", 0.0989, 0.8156, 0.945], ["H", "2i", 0.0974, 0.1943, 0.4099], ["H", "2i", 0.1719, 0.7157, 0.6594], ["H", "2i", 0.2029, 0.5981, 0.7726], ["H", "2i", 0.2139, 0.685, 0.4512], ["H", "2i", 0.2428, 0.4107, 0.4854], ["H", "2i", 0.2188, 0.0129, 0.6859], ["H", "2i", 0.2564, 0.2287, 0.6831], ["H", "2i", 0.3055, 0.2672, 0.3766], ["H", "2i", 0.3103, 1.0011, 0.1609], ["H", "2i", 0.326, 0.0886, 0.575], ["H", "2i", 0.3766, 0.8552, 0.433], ["H", "2i", 0.3677, 0.1062, 0.9421], ["H", "2i", 0.3877, 0.3374, 0.2003], ["H", "2i", 0.4083, 0.7568, 0.9801], ["H", "2i", 0.419, 0.0616, 0.3274], ["H", "2i", 0.4327, 0.6786, 0.4671], ["H", "2i", 0.4294, 0.3317, 0.9633], ["H", "2i", 0.4544, 0.4827, 0.8109], ["H", "2i", 0.4559, 0.8861, 0.7807], ["H", "2i", 0.4786, 0.4944, 0.6572], ["Co", "2i", 0.2646, 0.5917, 0.2239], ["C", "2i", 0.0014, 0.8291, 0.8679], ["C", "2i", 0.0964, 0.3905, 0.9389], ["C", "2i", 0.1085, 0.6068, 0.6914], ["C", "2i", 0.1932, 0.3039, 0.3966], ["C", "2i", 0.3116, 0.124, 0.6722], ["C", "2i", 0.3285, 0.7143, 0.4119], ["C", "2i", 0.433, 0.0168, 0.2309], ["C", "2i", 0.4491, 0.4774, 0.2419], ["C", "2i", 0.4729, 0.2197, 0.9429], ["P", "2i", 0.0901, 0.3713, 0.2642], ["P", "2i", 0.4722, 0.8111, 0.2103], ["S", "2i", 0.0415, 0.7273, 0.2027]], "relaxed_in": "r²SCAN+rVV10", "starting_structure": "a measured one from the Crystallography Open Database"}, "values": {"band_gap_eV": 4.11, "gap_type": "indirect", "valence_top_at": "zone-boundary point k = (0.5, −0.5, 0)", "conduction_bottom_at": "Γ", "least_direct_gap_eV": 4.17, "least_direct_gap_at": "Γ", "band_gap_with_spin_orbit_eV": 4.1}, "ground_state": {"method": "r²SCAN+rVV10", "program": "dft", "energy_above_hull_meV_per_atom": 123, "band_gap_eV": 2.69, "magnetic_order": "none"}, "notes_on_the_results": {"notes": ["The gap with spin–orbit coupling is HSE06's, less the 0.01 eV that the coupling takes from the gap in r²SCAN on this structure.", "The remaining notes are on the crystal's structure and ground state.", "Its volume ends 5% smaller than in the measured structure from which it began. The calculation leaves out thermal and zero-point expansion."]}, "run_times": {"this_property": ["HSE06 single point with band energies (76 atoms, 18 k-points, bands at 7 k-points): 52 s on 32 vCPUs (Intel Xeon).", "r²SCAN single point, 2 runs (76 atoms): 20 s (18 k-points) and 35 s (60 k-points) on 16 vCPUs (Intel Xeon).", "r²SCAN single point with band energies, 2 runs (76 atoms, 18 k-points): 27 s (bands at 22 k-points) and 47 s (bands at 98 k-points) on 16 vCPUs (Intel Xeon).", "r²SCAN+SOC single point with band energies (76 atoms, 18 k-points, with a search for the band edges over many further k-points): 36 s on 16 vCPUs (Intel Xeon).", "Together these used 72 vCPU-minutes.", "Of these, the runs added for a study of the band edges with spin–orbit coupling (methods run: r²SCAN, r²SCAN+SOC) used 44 vCPU-minutes.", "A calculation may also rest on runs that weren't added for it."]}}